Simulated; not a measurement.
{"formula": "C6H4BrNO2Pb", "space_group": "C2/c", "property": "orbital make-up of the electronic states", "method": {"name": "r²SCAN+rVV10, with Löwdin's projections of the states", "program": "our DFT code", "known_error": "In our tests on 61 crystals, our DFT code and VASP agreed within 0.05 eV on a centre and 1 point on a share nine times in ten, but another choice of orbitals often changes a share by 10 to 60% of itself, and typically moves a centre by 0.1 eV, or by 0.3 for an early metal's d and 0.7 for a metal's p."}, "notes": ["Our DFT code projects the states on free atoms' orbitals, made orthogonal by Löwdin's method, and our own script averages over energy, so counts and shares are approximate.", "A shell's centre is the mean energy of the middle 80% of its filled states, over all its element's atoms, and its marks are the means around their 10% and 90% points. Its count includes its share of the bonds, so a formally empty shell has one too.", "Energies are from the valence-band top, and states are counted down to −12 eV, or −17 for Pb 6s. A shell may have gaps between its marks, so its centre is a mean and needn't be a level. Weight in a distant band can pull a mark far out, and the centre too.", "The shares of the highest filled and the lowest empty state are means over any states that are degenerate with them. Those within 0.3 eV can differ, since a flatter band nearby can outweigh that state.", "The rest of the states lies in shells that aren't named, such as most elements' outer s, or in no orbital, as between the atoms.", "These states are calculated without spin–orbit coupling, which would split Br 4p and Pb 6p.", "The remaining notes are on the crystal's structure and ground state.", "The gap in r²SCAN+rVV10 is typically 20 to 30% too narrow, by our tests."], "caution": "Some of these results are doubtful; see the notes after them.", "structure": {"cell": {"a": 11.644, "b": 17.179, "c": 7.674, "beta": 92.7}, "sites": [["N", "8f", 0.1941, 0.159, 0.2968], ["H", "8f", 0.0195, 0.1887, 0.9316], ["H", "8f", 0.0927, 0.0839, 0.4347], ["H", "8f", 0.1839, 0.354, 0.2967], ["H", "8f", 0.2158, 0.2568, 0.8327], ["Pb", "8f", 0.1813, 0.4473, 0.816], ["C", "8f", 0.0118, 0.3466, 0.5261], ["C", "8f", 0.0478, 0.2034, 0.4815], ["C", "8f", 0.0743, 0.2804, 0.4449], ["C", "8f", 0.11, 0.1445, 0.4064], ["C", "8f", 0.1603, 0.2952, 0.3303], ["C", "8f", 0.2171, 0.2334, 0.2576], ["O", "8f", 0.0594, 0.4126, 0.534], ["O", "8f", 0.0861, 0.3318, 0.9183], ["Br", "8f", 0.1602, 0.0614, 0.8815]], "relaxed_in": "r²SCAN+rVV10", "starting_structure": "a measured one from the Crystallography Open Database"}, "values": {"filled_shells": {"N 2p": {"electrons_per_atom": 3.5, "centre_eV": -4.51, "lower_mark_eV": -10.0, "upper_mark_eV": -1.6}, "H 1s": {"electrons_per_atom": 0.7, "centre_eV": -5.87, "lower_mark_eV": -10.1, "upper_mark_eV": -3.1}, "Pb 6s": {"electrons_per_atom": 1.9, "centre_eV": -5.77, "lower_mark_eV": -8.3, "upper_mark_eV": -0.4}, "Pb 6p": {"electrons_per_atom": 1.1, "centre_eV": -2.53, "lower_mark_eV": -6.5, "upper_mark_eV": -0.9}, "C 2p": {"electrons_per_atom": 2.7, "centre_eV": -5.18, "lower_mark_eV": -10.2, "upper_mark_eV": -1.3}, "O 2p": {"electrons_per_atom": 4.7, "centre_eV": -3.39, "lower_mark_eV": -7.3, "upper_mark_eV": -0.9}, "Br 4p": {"electrons_per_atom": 5.5, "centre_eV": -1.07, "lower_mark_eV": -2.5, "upper_mark_eV": -0.3}}, "shares_within_0.3_eV_of_the_valence_band_top_percent": {"Br 4p": 52, "O 2p": 18, "Pb 6s": 15, "C 2p": 5, "Pb 6p": 4, "N 2p": 2, "H 1s": 1, "the rest": 2}, "shares_within_0.3_eV_of_the_conduction_band_bottom_percent": {"C 2p": 62, "N 2p": 18, "O 2p": 12, "Pb 6p": 3, "Br 4p": 1, "the rest": 4}, "shares_of_the_highest_filled_state_percent": {"Br 4p": 56, "O 2p": 16, "Pb 6s": 14, "C 2p": 5, "Pb 6p": 4, "N 2p": 3, "H 1s": 1, "the rest": 3}, "shares_of_the_lowest_empty_state_percent": {"C 2p": 64, "O 2p": 16, "N 2p": 14, "Pb 6p": 2, "the rest": 4}}, "ground_state": {"method": "r²SCAN+rVV10", "program": "our DFT code", "energy_above_hull_meV_per_atom": 196, "magnetic_order": "none"}, "notes_on_the_results": {"notes": ["What a shell has below the lowest energy that is counted, as in the 2s bands of N, O and F, is left out, so its count can be short. That limit may run through a band here, so the marks and centres of H 1s and C 2p may depend on it."]}, "run_times": {"this_property": ["Our DFT code, r²SCAN+rVV10 single point with density of states (60 atoms, 36 k-points, 288-point k-mesh for the density of states): 2.3 min on 16 vCPUs (AMD EPYC)."]}}